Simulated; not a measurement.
{"formula": "Li3AlF6", "space_group": "Pna2_1", "property": "elastic stiffness", "method": {"name": "r²SCAN, from the stresses under strains of about 1% with the atoms relaxed, at 0 K", "program": "dft", "known_error": "In our tests of r²SCAN on semiconductors and insulators without moments, the bulk modulus was typically 6% from the measured one (167 crystals), and the shear modulus 4%, mostly too high (57)."}, "notes": ["The constants are the independent ones, in Voigt's notation, with x along a and y in the plane of a and b.", "The first three moduli are a polycrystal's, as Hill's means of Reuss's and Voigt's bounds, and they give the sound speeds and the Debye temperature. The hydrostatic bulk modulus is a single crystal's, in the limit of zero pressure. The minimum conductivity is Cahill's estimate of what vibrations alone would carry in the same solid fully disordered, at high temperature, and isn't the crystal's.", "An elastically stable crystal can still have unstable vibrations.", "The remaining notes are on the crystal's structure and ground state.", "The gap of a halide in r²SCAN is typically 25 to 35% too narrow, by our tests."], "values": {"bulk_modulus_GPa": 67.3, "shear_modulus_GPa": 38.6, "young_modulus_GPa": 97.2, "poisson_ratio": 0.26, "elastically_stable": true, "elastic_constants_GPa": {"C11": 101, "C12": 42.5, "C13": 32.5, "C22": 124, "C23": 45.7, "C33": 147, "C44": 45.0, "C55": 30.8, "C66": 36.7}, "density_g_per_cm3": 2.87, "hydrostatic_bulk_modulus_GPa": 66.4, "bulk_modulus_bounds_GPa": [66.4, 68.1], "shear_modulus_bounds_GPa": [37.9, 39.2], "universal_anisotropy_index": 0.2, "bulk_over_shear_modulus": 1.74, "young_moduli_along_x_y_z_GPa": [84.4, 98.7, 126], "linear_compressibilities_along_x_y_z_per_TPa": [6.82, 4.25, 3.99], "longitudinal_sound_speed_km_per_s": 6.43, "transverse_sound_speed_km_per_s": 3.67, "mean_sound_speed_km_per_s": 4.08, "debye_temperature_K": 576, "minimum_lattice_thermal_conductivity_W_per_m_K": 1.7}, "structure": {"cell": {"a": 9.433, "b": 8.188, "c": 4.853}, "sites": [["Li", "4a", 0.1041, 0.0474, 0], ["Li", "4a", 0.1253, 0.6452, 0.4892], ["Li", "4a", 0.1464, 0.4517, 0.994], ["Al", "4a", 0.1285, 0.2597, 0.496], ["F", "4a", 0.0127, 0.4101, 0.6645], ["F", "4a", 0.0241, 0.257, 0.1847], ["F", "4a", 0.0279, 0.0971, 0.6445], ["F", "4a", 0.2255, 0.4334, 0.356], ["F", "4a", 0.237, 0.2659, 0.8009], ["F", "4a", 0.2458, 0.1173, 0.3221]], "relaxed_in": "r²SCAN", "starting_structure": "a calculated one from the Materials Project"}, "ground_state": {"method": "r²SCAN", "program": "dft", "energy_above_hull_meV_per_atom": 0, "magnetic_order": "none"}, "run_times": {"this_property": ["r²SCAN relaxation in a fixed cell for the elastic constants, 7 runs (40 atoms, 54 k-points): from 12 s (1 step) to 40 s (5 steps) on 16 vCPUs (AMD EPYC), summing to 3.7 min."]}}